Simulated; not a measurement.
{"material": "amorphous Al₂Sr₂O₅ on GaN", "family": "amorphous insulators on GaN and silicon carbide", "design": {"channel": "GaN", "host": "Al", "guest": "Sr", "share": 0.5, "nitrogen": 0}, "what": "one periodic stack of amorphous Al₂Sr₂O₅ and GaN(0001), with two interfaces", "formula": "Al26Ga120Sr26H18N120O74", "method": "Quenched from the melt with the learned potential PET-MAD, and partly relaxed in r²SCAN with the channel's inner planes held. The barriers use this stack's line-up, HSE06 edges for the channel, and dielectric-dependent PBE0 edges for the vibrating glass. The channel is two mirrored halves, whose backs are capped with hydrogen and face each other across a gap.", "check_against_measurements": {"summary": "Barriers for holes were compared with 18 photoemission values from three groups, mostly of simple oxides on GaN. A change of insulator within one group's values was 0.63 eV off, against 1.03 eV for predicting no change, but among the metal oxides alone it was hardly better than predicting no change. Barriers for electrons failed the same check (1.6 eV off, no better than no change), and oxynitrides, the interface's own dipole and the other properties are unchecked.", "properties": {"barrier for holes": {"bar": "missed, with an error in a change of 0.63 eV, where 0.5 was allowed and predicting no change gives 1.03", "least_change_taken_as_resolved": "0.65 eV"}}, "failed": {"barrier for electrons": "an error in a change of 1.63 eV, against a bar of 0.50 and 1.60 for predicting no change"}}, "known_limit": "Against 12 measured cases on GaN and SiC, ten of this method's conduction edges were within about 0.8 eV, as often high as low. MgO's was about 3 eV too low, and that of an oxide of Al and Ti 1.5 eV too high. So a change in the barrier for electrons between insulators was no better than predicting none.", "caveats": ["By our own rule, a cell is partly crystallised if its cations' strongest Bragg peak is over half a perfect crystal's. Glassy ones have 0.15 to 0.4 of it, and some lie between.", "The hybrid's gaps of these glasses can miss those of real films by about 2 eV either way. Silica's is 9.9 eV against a measured 8.9 (Afanas'ev and Stesmans, 2000), and MgO's barriers on GaN are 2.3 eV for holes and 0.1 for electrons, against a measured 1.2 and 2.8 (Supardan and colleagues, 2019)."], "against_photoemission": "This very pair wasn't compared. In the check's Al₂O₃ on GaN, the insulator's conduction edge over the channel's valence edge is 0.13 eV above the median of 3 series of measurements (whose values span 0.8 eV), and the barrier for holes is within 0.1 eV of the median of 2 series of measurements (whose values span 0.8 eV). In the check's Al₀.₆₄Ti₀.₃₆O₁.₆₈ on GaN, the insulator's conduction edge over the channel's valence edge is 1.55 eV above one group's measured value, and the barrier for holes is 0.66 eV above one group's measured value. This design may miss by another amount.", "quench_ps": 13.8, "partly_crystallised": false, "strongest_bragg_peak_of_the_cations": 0.189, "barriers_ev": {"electrons": 2.191, "holes": 0.797}, "r2scan_gap_at_one_k_point_ev": 1.247, "largest_force_left_ev_angstrom": 0.267, "structure_from_learned_potential": {"lattice_angstrom": [[9.567, 5.524, 0.0], [-9.567, 5.524, 0.0], [0.0, 0.0, 49.295]], "sites_fractional": [["Ga", 0.0046, 0.5013, 0.5627], ["Ga", 0.1742, 0.8359, 0.5732], ["Ga", 0.0037, 0.0058, 0.5699], ["Ga", 0.1617, 0.3411, 0.5707], ["Ga", 0.3519, 0.6584, 0.5673], ["Ga", 0.3344, 0.1743, 0.5712], ["Ga", 0.499, 0.5162, 0.5678], ["Ga", 0.6648, 0.8296, 0.5732], ["Ga", 0.4993, 0.002, 0.5683], ["Ga", 0.669, 0.3401, 0.5672], ["Ga", 0.8412, 0.6709, 0.5683], ["Ga", 0.8291, 0.1656, 0.5671], ["N", 0.1777, 0.6678, 0.5584], ["N", 0.3327, 0.004, 0.557], ["N", 0.1668, 0.1742, 0.5573], ["N", 0.3265, 0.4894, 0.5525], ["N", 0.5053, 0.8372, 0.5566], ["N", 0.503, 0.3446, 0.5573], ["N", 0.6747, 0.6729, 0.5565], ["N", 0.8307, 0.9978, 0.557], ["N", 0.6652, 0.1707, 0.5552], ["N", 0.8386, 0.5034, 0.5545], ["N", 0.0094, 0.8391, 0.5574], ["N", 0.9944, 0.3305, 0.555], ["Ga", 0.1701, 0.6695, 0.5166], ["Ga", 0.3327, 0.0008, 0.5173], ["Ga", 0.1671, 0.1682, 0.5175], ["Ga", 0.332, 0.498, 0.5146], ["Ga", 0.5022, 0.8346, 0.5167], ["Ga", 0.499, 0.3344, 0.517], ["Ga", 0.6677, 0.6683, 0.5167], ["Ga", 0.8326, 0.9982, 0.5172], ["Ga", 0.6664, 0.1669, 0.5159], ["Ga", 0.8326, 0.5003, 0.5151], ["Ga", 0.0023, 0.8351, 0.5173], ["Ga", 0.0001, 0.3315, 0.5154], ["N", 0.0, 0.5, 0.5035], ["N", 0.1667, 0.8333, 0.5035], ["N", 0.0, 0.0, 0.5035], ["N", 0.1667, 0.3333, 0.5035], ["N", 0.3333, 0.6667, 0.5035], ["N", 0.3333, 0.1667, 0.5035], ["N", 0.5, 0.5, 0.5035], ["N", 0.6667, 0.8333, 0.5035], ["N", 0.5, 0.0, 0.5035], ["N", 0.6667, 0.3333, 0.5035], ["N", 0.8333, 0.6667, 0.5035], ["N", 0.8333, 0.1667, 0.5035], ["Ga", 0.0, 0.5, 0.4638], ["Ga", 0.1667, 0.8333, 0.4638], ["Ga", 0.0, 0.0, 0.4638], ["Ga", 0.1667, 0.3333, 0.4638], ["Ga", 0.3333, 0.6667, 0.4638], ["Ga", 0.3333, 0.1667, 0.4638], ["Ga", 0.5, 0.5, 0.4638], ["Ga", 0.6667, 0.8333, 0.4638], ["Ga", 0.5, 0.0, 0.4638], ["Ga", 0.6667, 0.3333, 0.4638], ["Ga", 0.8333, 0.6667, 0.4638], ["Ga", 0.8333, 0.1667, 0.4638], ["N", 0.1667, 0.6667, 0.4508], ["N", 0.3333, 1.0, 0.4508], ["N", 0.1667, 0.1667, 0.4508], ["N", 0.3333, 0.5, 0.4508], ["N", 0.5, 0.8333, 0.4508], ["N", 0.5, 0.3333, 0.4508], ["N", 0.6667, 0.6667, 0.4508], ["N", 0.8333, 1.0, 0.4508], ["N", 0.6667, 0.1667, 0.4508], ["N", 0.8333, 0.5, 0.4508], ["N", 0.0, 0.8333, 0.4508], ["N", 1.0, 0.3333, 0.4508], ["Ga", 0.1667, 0.6667, 0.4111], ["Ga", 0.3333, 1.0, 0.4111], ["Ga", 0.1667, 0.1667, 0.4111], ["Ga", 0.3333, 0.5, 0.4111], ["Ga", 0.5, 0.8333, 0.4111], ["Ga", 0.5, 0.3333, 0.4111], ["Ga", 0.6667, 0.6667, 0.4111], ["Ga", 0.8333, 1.0, 0.4111], ["Ga", 0.6667, 0.1667, 0.4111], ["Ga", 0.8333, 0.5, 0.4111], ["Ga", 0.0, 0.8333, 0.4111], ["Ga", 1.0, 0.3333, 0.4111], ["N", 0.0, 0.5, 0.3981], ["N", 0.1667, 0.8333, 0.3981], ["N", 0.0, 0.0, 0.3981], ["N", 0.1667, 0.3333, 0.3981], ["N", 0.3333, 0.6667, 0.3981], ["N", 0.3333, 0.1667, 0.3981], ["N", 0.5, 0.5, 0.3981], ["N", 0.6667, 0.8333, 0.3981], ["N", 0.5, 0.0, 0.3981], ["N", 0.6667, 0.3333, 0.3981], ["N", 0.8333, 0.6667, 0.3981], ["N", 0.8333, 0.1667, 0.3981], ["Ga", 0.0, 0.5, 0.3584], ["Ga", 0.1667, 0.8333, 0.3584], ["Ga", 0.0, 0.0, 0.3584], ["Ga", 0.1667, 0.3333, 0.3584], ["Ga", 0.3333, 0.6667, 0.3584], ["Ga", 0.3333, 0.1667, 0.3584], ["Ga", 0.5, 0.5, 0.3584], ["Ga", 0.6667, 0.8333, 0.3584], ["Ga", 0.5, 0.0, 0.3584], ["Ga", 0.6667, 0.3333, 0.3584], ["Ga", 0.8333, 0.6667, 0.3584], ["Ga", 0.8333, 0.1667, 0.3584], ["N", 0.1667, 0.6667, 0.3454], ["N", 0.3333, 1.0, 0.3454], ["N", 0.1667, 0.1667, 0.3454], ["N", 0.3333, 0.5, 0.3454], ["N", 0.5, 0.8333, 0.3454], ["N", 0.5, 0.3333, 0.3454], ["N", 0.6667, 0.6667, 0.3454], ["N", 0.8333, 1.0, 0.3454], ["N", 0.6667, 0.1667, 0.3454], ["N", 0.8333, 0.5, 0.3454], ["N", 0.0, 0.8333, 0.3454], ["N", 1.0, 0.3333, 0.3454], ["H", 0.3333, 1.0, 0.3248], ["H", 0.1667, 0.1667, 0.3248], ["H", 0.3333, 0.5, 0.3248], ["H", 0.5, 0.8333, 0.3248], ["H", 0.6667, 0.6667, 0.3248], ["H", 0.6667, 0.1667, 0.3248], ["H", 0.8333, 0.5, 0.3248], ["H", 0.0, 0.8333, 0.3248], ["H", 1.0, 0.3333, 0.3248], ["Ga", 0.9973, 0.4948, 0.9984], ["Ga", 0.1673, 0.8334, 0.9984], ["Ga", 0.9973, 0.9962, 0.006], ["Ga", 0.161, 0.3298, 0.0008], ["Ga", 0.3316, 0.6615, 0.0022], ["Ga", 0.3348, 0.1617, 0.9984], ["Ga", 0.4969, 0.4932, 0.0029], ["Ga", 0.6632, 0.8285, 0.0001], ["Ga", 0.4995, 0.9963, 0.0007], ["Ga", 0.6675, 0.3308, 0.9999], ["Ga", 0.8287, 0.6603, 0.9999], ["Ga", 0.8346, 0.1648, 0.9985], ["N", 0.1643, 0.6649, 0.0118], ["N", 0.3316, 0.997, 0.0129], ["N", 0.1665, 0.1637, 0.0118], ["N", 0.3292, 0.4933, 0.0143], ["N", 0.4997, 0.8284, 0.0141], ["N", 0.4981, 0.327, 0.0139], ["N", 0.6645, 0.6631, 0.0129], ["N", 0.8292, 0.9945, 0.013], ["N", 0.6681, 0.1638, 0.0124], ["N", 0.8338, 0.4988, 0.0128], ["N", 0.997, 0.8286, 0.013], ["N", 0.9983, 0.331, 0.0139], ["Ga", 0.1656, 0.6661, 0.0521], ["Ga", 0.3331, 0.9997, 0.0523], ["Ga", 0.1689, 0.1682, 0.0529], ["Ga", 0.3327, 0.4993, 0.0534], ["Ga", 0.5001, 0.833, 0.0532], ["Ga", 0.5001, 0.3319, 0.0529], ["Ga", 0.6669, 0.6667, 0.0528], ["Ga", 0.8313, 0.9999, 0.0532], ["Ga", 0.6672, 0.1667, 0.0522], ["Ga", 0.8337, 0.4995, 0.0524], ["Ga", 1.0, 0.8311, 0.0532], ["Ga", 0.9996, 0.3335, 0.0527], ["N", 0.0, 0.5, 0.0657], ["N", 0.1667, 0.8333, 0.0657], ["N", 0.0, 0.0, 0.0657], ["N", 0.1667, 0.3333, 0.0657], ["N", 0.3333, 0.6667, 0.0657], ["N", 0.3333, 0.1667, 0.0657], ["N", 0.5, 0.5, 0.0657], ["N", 0.6667, 0.8333, 0.0657], ["N", 0.5, 0.0, 0.0657], ["N", 0.6667, 0.3333, 0.0657], ["N", 0.8333, 0.6667, 0.0657], ["N", 0.8333, 0.1667, 0.0657], ["Ga", 0.0, 0.5, 0.1054], ["Ga", 0.1667, 0.8333, 0.1054], ["Ga", 0.0, 0.0, 0.1054], ["Ga", 0.1667, 0.3333, 0.1054], ["Ga", 0.3333, 0.6667, 0.1054], ["Ga", 0.3333, 0.1667, 0.1054], ["Ga", 0.5, 0.5, 0.1054], ["Ga", 0.6667, 0.8333, 0.1054], ["Ga", 0.5, 0.0, 0.1054], ["Ga", 0.6667, 0.3333, 0.1054], ["Ga", 0.8333, 0.6667, 0.1054], ["Ga", 0.8333, 0.1667, 0.1054], ["N", 0.1667, 0.6667, 0.1184], ["N", 0.3333, 1.0, 0.1184], ["N", 0.1667, 0.1667, 0.1184], ["N", 0.3333, 0.5, 0.1184], ["N", 0.5, 0.8333, 0.1184], ["N", 0.5, 0.3333, 0.1184], ["N", 0.6667, 0.6667, 0.1184], ["N", 0.8333, 1.0, 0.1184], ["N", 0.6667, 0.1667, 0.1184], ["N", 0.8333, 0.5, 0.1184], ["N", 0.0, 0.8333, 0.1184], ["N", 1.0, 0.3333, 0.1184], ["Ga", 0.1667, 0.6667, 0.1581], ["Ga", 0.3333, 1.0, 0.1581], ["Ga", 0.1667, 0.1667, 0.1581], ["Ga", 0.3333, 0.5, 0.1581], ["Ga", 0.5, 0.8333, 0.1581], ["Ga", 0.5, 0.3333, 0.1581], ["Ga", 0.6667, 0.6667, 0.1581], ["Ga", 0.8333, 1.0, 0.1581], ["Ga", 0.6667, 0.1667, 0.1581], ["Ga", 0.8333, 0.5, 0.1581], ["Ga", 0.0, 0.8333, 0.1581], ["Ga", 1.0, 0.3333, 0.1581], ["N", 0.0, 0.5, 0.171], ["N", 0.1667, 0.8333, 0.171], ["N", 0.0, 0.0, 0.171], ["N", 0.1667, 0.3333, 0.171], ["N", 0.3333, 0.6667, 0.171], ["N", 0.3333, 0.1667, 0.171], ["N", 0.5, 0.5, 0.171], ["N", 0.6667, 0.8333, 0.171], ["N", 0.5, 0.0, 0.171], ["N", 0.6667, 0.3333, 0.171], ["N", 0.8333, 0.6667, 0.171], ["N", 0.8333, 0.1667, 0.171], ["Ga", 0.0, 0.5, 0.2107], ["Ga", 0.1667, 0.8333, 0.2107], ["Ga", 0.0, 0.0, 0.2107], ["Ga", 0.1667, 0.3333, 0.2107], ["Ga", 0.3333, 0.6667, 0.2107], ["Ga", 0.3333, 0.1667, 0.2107], ["Ga", 0.5, 0.5, 0.2107], ["Ga", 0.6667, 0.8333, 0.2107], ["Ga", 0.5, 0.0, 0.2107], ["Ga", 0.6667, 0.3333, 0.2107], ["Ga", 0.8333, 0.6667, 0.2107], ["Ga", 0.8333, 0.1667, 0.2107], ["N", 0.1667, 0.6667, 0.2237], ["N", 0.3333, 1.0, 0.2237], ["N", 0.1667, 0.1667, 0.2237], ["N", 0.3333, 0.5, 0.2237], ["N", 0.5, 0.8333, 0.2237], ["N", 0.5, 0.3333, 0.2237], ["N", 0.6667, 0.6667, 0.2237], ["N", 0.8333, 1.0, 0.2237], ["N", 0.6667, 0.1667, 0.2237], ["N", 0.8333, 0.5, 0.2237], ["N", 0.0, 0.8333, 0.2237], ["N", 1.0, 0.3333, 0.2237], ["H", 0.3333, 1.0, 0.2444], ["H", 0.1667, 0.1667, 0.2444], ["H", 0.3333, 0.5, 0.2444], ["H", 0.5, 0.8333, 0.2444], ["H", 0.6667, 0.6667, 0.2444], ["H", 0.6667, 0.1667, 0.2444], ["H", 0.8333, 0.5, 0.2444], ["H", 0.0, 0.8333, 0.2444], ["H", 1.0, 0.3333, 0.2444], ["O", 0.7634, 0.7675, 0.661], ["Sr", 0.3599, 0.0358, 0.6352], ["O", 0.8333, 0.523, 0.7616], ["O", 0.785, 0.703, 0.8532], ["O", 0.356, 0.1742, 0.9613], ["Al", 0.9963, 0.769, 0.943], ["O", 0.3687, 0.6687, 0.8654], ["Al", 0.9981, 0.3246, 0.9486], ["O", 0.4009, 0.8545, 0.743], ["O", 0.01, 0.6733, 0.9164], ["Al", 0.8505, 0.0277, 0.6203], ["O", 0.1482, 0.84, 0.8412], ["O", 0.9834, 0.4657, 0.962], ["O", 0.3467, 0.3636, 0.6736], ["Al", 0.8396, 0.0249, 0.7173], ["Al", 0.8213, 0.2553, 0.7247], ["Al", 0.4959, 0.0257, 0.7287], ["O", 0.8786, 0.1675, 0.9635], ["O", 0.6759, 0.0797, 0.7251], ["Al", 0.9118, 0.0072, 0.8235], ["O", 0.611, 0.1013, 0.8918], ["O", 0.8555, 0.8685, 0.7997], ["Sr", 0.0677, 0.9785, 0.7532], ["Sr", 0.1438, 0.2166, 0.8965], ["Sr", 0.3597, 0.9974, 0.9278], ["O", 0.4605, 0.6238, 0.5955], ["Al", 0.3354, 0.4875, 0.9516], ["Sr", 0.9461, 0.7043, 0.8094], ["Al", 0.5005, 0.3322, 0.9513], ["O", 0.4174, 0.805, 0.9192], ["Sr", 0.9198, 0.3236, 0.6573], ["O", 0.1683, 0.3556, 0.9625], ["Sr", 0.9662, 0.8097, 0.8827], ["O", 0.4306, 0.0171, 0.6954], ["Al", 0.2564, 0.986, 0.6988], ["O", 0.8155, 0.1601, 0.6057], ["O", 0.5008, 0.8608, 0.8077], ["O", 0.6981, 0.3443, 0.6049], ["Sr", 0.4974, 0.2114, 0.8692], ["O", 0.6054, 0.5315, 0.6306], ["O", 0.6837, 0.8525, 0.7105], ["O", 0.2732, 0.1317, 0.7172], ["O", 0.1158, 0.5943, 0.7419], ["O", 0.7061, 0.8536, 0.6116], ["Sr", 0.9903, 0.8345, 0.635], ["O", 0.3243, 0.1429, 0.8326], ["Sr", 0.0031, 0.6129, 0.6953], ["Sr", 0.6179, 0.8753, 0.7618], ["Al", 0.7306, 0.4898, 0.7325], ["O", 0.7876, 0.3848, 0.7125], ["Sr", 0.251, 0.6417, 0.6277], ["O", 0.034, 0.0244, 0.8489], ["Sr", 0.201, 0.5985, 0.9026], ["O", 0.1588, 0.4132, 0.6044], ["Al", 0.3986, 0.228, 0.7433], ["O", 0.0188, 0.5242, 0.8004], ["O", 0.1483, 0.8498, 0.9622], ["O", 0.1904, 0.8235, 0.6101], ["O", 0.882, 0.0478, 0.7516], ["O", 0.8722, 0.0777, 0.6537], ["O", 0.4908, 0.1394, 0.7527], ["O", 0.5461, 0.3905, 0.7324], ["Al", 0.3618, 0.5139, 0.8545], ["Al", 0.9841, 0.4997, 0.7661], ["O", 0.6641, 0.4863, 0.8192], ["O", 0.9935, 0.02, 0.607], ["Sr", 0.3504, 0.3929, 0.6265], ["O", 0.7577, 0.9964, 0.8398], ["O", 0.1623, 0.8323, 0.7753], ["O", 0.6538, 0.345, 0.9635], ["O", 0.3458, 0.4769, 0.9167], ["Al", 0.7895, 0.7852, 0.6962], ["Sr", 0.1142, 0.1543, 0.6809], ["Sr", 0.5783, 0.8725, 0.8831], ["O", 0.4861, 0.957, 0.9651], ["Sr", 0.2579, 0.6794, 0.8205], ["O", 0.6106, 0.1514, 0.8307], ["O", 0.2355, 0.0449, 0.8867], ["O", 0.942, 0.9473, 0.7063], ["Sr", 0.8123, 0.2435, 0.8659], ["O", 0.9984, 0.3387, 0.9133], ["O", 0.9901, 0.1657, 0.8035], ["Al", 0.8903, 0.1654, 0.7764], ["O", 0.1568, 0.8375, 0.7185], ["O", 0.5255, 0.3648, 0.9166], ["O", 0.5249, 0.0245, 0.605], ["Sr", 0.3604, 0.022, 0.7968], ["O", 0.9072, 0.3139, 0.7573], ["O", 0.472, 0.467, 0.9653], ["Al", 0.6235, 0.7036, 0.6365], ["O", 0.3603, 0.6479, 0.9649], ["Al", 0.214, 0.7776, 0.7463], ["Sr", 0.6273, 0.7033, 0.8197], ["Sr", 0.6801, 0.3189, 0.7927], ["O", 0.8285, 0.6765, 0.9621], ["O", 0.6515, 0.8189, 0.9613], ["O", 0.3787, 0.5357, 0.819], ["Sr", 0.8042, 0.4336, 0.9229], ["O", 0.6451, 0.673, 0.9148], ["O", 0.2039, 0.3661, 0.8613], ["O", 0.3429, 0.1944, 0.6076], ["Al", 0.6684, 0.1777, 0.6169], ["O", 0.1766, 0.9734, 0.6676], ["O", 0.7182, 0.095, 0.7869], ["Sr", 0.2399, 0.2854, 0.8121], ["O", 0.834, 0.5016, 0.6539], ["O", 0.7444, 0.4264, 0.8729], ["O", 0.7793, 0.6343, 0.7108], ["Al", 0.7502, 0.5058, 0.6244], ["O", 0.2915, 0.193, 0.7715], ["O", 0.1444, 0.5359, 0.6694], ["O", 0.9185, 0.2029, 0.7038], ["O", 0.5117, 0.496, 0.8681], ["O", 0.4793, 0.7054, 0.6527], ["O", 0.86, 0.6471, 0.604], ["Al", 0.1908, 0.0113, 0.8513], ["Sr", 0.6187, 0.9611, 0.6716], ["Al", 0.6409, 0.0217, 0.8183], ["O", 0.6433, 0.1798, 0.6514], ["Al", 0.7543, 0.7647, 0.9414], ["O", 0.9267, 0.875, 0.9294], ["Sr", 0.5869, 0.3675, 0.6791], ["Al", 0.688, 0.5224, 0.8539], ["Sr", 0.3482, 0.5608, 0.6917], ["Al", 0.4876, 0.8144, 0.9507], ["Al", 0.5123, 0.5088, 0.9044]]}, "structure_after_r2scan": {"lattice_angstrom": [[9.567, 5.524, 0.0], [-9.567, 5.524, 0.0], [0.0, 0.0, 49.295]], "sites_fractional": [["Ga", 0.0192, 0.5001, 0.5674], ["Ga", 0.1725, 0.837, 0.5721], ["Ga", 0.0019, 0.0046, 0.5699], ["Ga", 0.1632, 0.3441, 0.5667], ["Ga", 0.3407, 0.6487, 0.5701], ["Ga", 0.3362, 0.1768, 0.5712], ["Ga", 0.5042, 0.5148, 0.5682], ["Ga", 0.6645, 0.8278, 0.5729], ["Ga", 0.4973, 0.9989, 0.5684], ["Ga", 0.6735, 0.34, 0.5675], ["Ga", 0.8417, 0.6675, 0.5683], ["Ga", 0.8274, 0.1629, 0.5668], ["N", 0.179, 0.6731, 0.5571], ["N", 0.3333, 0.0063, 0.557], ["N", 0.1666, 0.1738, 0.5571], ["N", 0.3336, 0.4922, 0.5525], ["N", 0.5004, 0.8303, 0.5578], ["N", 0.5068, 0.3444, 0.5572], ["N", 0.6765, 0.6725, 0.5561], ["N", 0.8297, 0.9963, 0.5567], ["N", 0.6641, 0.1682, 0.5552], ["N", 0.8474, 0.5019, 0.556], ["N", 0.0071, 0.8388, 0.5572], ["N", 0.9919, 0.3261, 0.5541], ["Ga", 0.1693, 0.669, 0.5171], ["Ga", 0.3327, 0.0008, 0.5174], ["Ga", 0.1668, 0.1676, 0.5172], ["Ga", 0.3336, 0.4996, 0.5146], ["Ga", 0.5006, 0.8326, 0.5176], ["Ga", 0.5, 0.3348, 0.5171], ["Ga", 0.6681, 0.6683, 0.5167], ["Ga", 0.8323, 0.9981, 0.5171], ["Ga", 0.666, 0.1667, 0.516], ["Ga", 0.8354, 0.5004, 0.5164], ["Ga", 0.0019, 0.8347, 0.5174], ["Ga", 0.9988, 0.3323, 0.5151], ["N", 0.0, 0.5, 0.5035], ["N", 0.1667, 0.8333, 0.5035], ["N", 0.0, 0.0, 0.5035], ["N", 0.1667, 0.3333, 0.5035], ["N", 0.3333, 0.6667, 0.5035], ["N", 0.3333, 0.1667, 0.5035], ["N", 0.5, 0.5, 0.5035], ["N", 0.6667, 0.8333, 0.5035], ["N", 0.5, 0.0, 0.5035], ["N", 0.6667, 0.3333, 0.5035], ["N", 0.8333, 0.6667, 0.5035], ["N", 0.8333, 0.1667, 0.5035], ["Ga", 0.0, 0.5, 0.4638], ["Ga", 0.1667, 0.8333, 0.4638], ["Ga", 0.0, 0.0, 0.4638], ["Ga", 0.1667, 0.3333, 0.4638], ["Ga", 0.3333, 0.6667, 0.4638], ["Ga", 0.3333, 0.1667, 0.4638], ["Ga", 0.5, 0.5, 0.4638], ["Ga", 0.6667, 0.8333, 0.4638], ["Ga", 0.5, 0.0, 0.4638], ["Ga", 0.6667, 0.3333, 0.4638], ["Ga", 0.8333, 0.6667, 0.4638], ["Ga", 0.8333, 0.1667, 0.4638], ["N", 0.1667, 0.6667, 0.4508], ["N", 0.3333, 1.0, 0.4508], ["N", 0.1667, 0.1667, 0.4508], ["N", 0.3333, 0.5, 0.4508], ["N", 0.5, 0.8333, 0.4508], ["N", 0.5, 0.3333, 0.4508], ["N", 0.6667, 0.6667, 0.4508], ["N", 0.8333, 1.0, 0.4508], ["N", 0.6667, 0.1667, 0.4508], ["N", 0.8333, 0.5, 0.4508], ["N", 0.0, 0.8333, 0.4508], ["N", 1.0, 0.3333, 0.4508], ["Ga", 0.1667, 0.6667, 0.4111], ["Ga", 0.3333, 1.0, 0.4111], ["Ga", 0.1667, 0.1667, 0.4111], ["Ga", 0.3333, 0.5, 0.4111], ["Ga", 0.5, 0.8333, 0.4111], ["Ga", 0.5, 0.3333, 0.4111], ["Ga", 0.6667, 0.6667, 0.4111], ["Ga", 0.8333, 1.0, 0.4111], ["Ga", 0.6667, 0.1667, 0.4111], ["Ga", 0.8333, 0.5, 0.4111], ["Ga", 0.0, 0.8333, 0.4111], ["Ga", 1.0, 0.3333, 0.4111], ["N", 0.0, 0.5, 0.3981], ["N", 0.1667, 0.8333, 0.3981], ["N", 0.0, 0.0, 0.3981], ["N", 0.1667, 0.3333, 0.3981], ["N", 0.3333, 0.6667, 0.3981], ["N", 0.3333, 0.1667, 0.3981], ["N", 0.5, 0.5, 0.3981], ["N", 0.6667, 0.8333, 0.3981], ["N", 0.5, 0.0, 0.3981], ["N", 0.6667, 0.3333, 0.3981], ["N", 0.8333, 0.6667, 0.3981], ["N", 0.8333, 0.1667, 0.3981], ["Ga", 0.0, 0.5, 0.3584], ["Ga", 0.1667, 0.8333, 0.3584], ["Ga", 0.0, 0.0, 0.3584], ["Ga", 0.1667, 0.3333, 0.3584], ["Ga", 0.3333, 0.6667, 0.3584], ["Ga", 0.3333, 0.1667, 0.3584], ["Ga", 0.5, 0.5, 0.3584], ["Ga", 0.6667, 0.8333, 0.3584], ["Ga", 0.5, 0.0, 0.3584], ["Ga", 0.6667, 0.3333, 0.3584], ["Ga", 0.8333, 0.6667, 0.3584], ["Ga", 0.8333, 0.1667, 0.3584], ["N", 0.1667, 0.6667, 0.3454], ["N", 0.3333, 1.0, 0.3454], ["N", 0.1667, 0.1667, 0.3454], ["N", 0.3333, 0.5, 0.3454], ["N", 0.5, 0.8333, 0.3454], ["N", 0.5, 0.3333, 0.3454], ["N", 0.6667, 0.6667, 0.3454], ["N", 0.8333, 1.0, 0.3454], ["N", 0.6667, 0.1667, 0.3454], ["N", 0.8333, 0.5, 0.3454], ["N", 0.0, 0.8333, 0.3454], ["N", 1.0, 0.3333, 0.3454], ["H", 0.3333, 1.0, 0.3248], ["H", 0.1667, 0.1667, 0.3248], ["H", 0.3333, 0.5, 0.3248], ["H", 0.5, 0.8333, 0.3248], ["H", 0.6667, 0.6667, 0.3248], ["H", 0.6667, 0.1667, 0.3248], ["H", 0.8333, 0.5, 0.3248], ["H", 0.0, 0.8333, 0.3248], ["H", 1.0, 0.3333, 0.3248], ["Ga", 0.9957, 0.4963, 0.9981], ["Ga", 0.1671, 0.8365, 0.9992], ["Ga", 0.9962, 0.9977, 0.0056], ["Ga", 0.1603, 0.3321, 0.0004], ["Ga", 0.3309, 0.6658, 0.0019], ["Ga", 0.3317, 0.1622, 0.999], ["Ga", 0.4953, 0.4951, 0.0029], ["Ga", 0.6599, 0.8292, 0.9993], ["Ga", 0.4987, 0.998, 0.9996], ["Ga", 0.6639, 0.333, 0.9992], ["Ga", 0.8302, 0.6639, 0.0006], ["Ga", 0.8327, 0.1658, 0.9983], ["N", 0.1626, 0.6662, 0.0119], ["N", 0.3329, 0.9993, 0.0132], ["N", 0.1645, 0.1658, 0.0121], ["N", 0.3279, 0.4965, 0.0141], ["N", 0.4991, 0.8311, 0.0139], ["N", 0.4961, 0.3289, 0.0141], ["N", 0.6636, 0.6651, 0.0128], ["N", 0.8273, 0.9948, 0.0126], ["N", 0.6665, 0.1664, 0.0119], ["N", 0.8319, 0.4993, 0.0127], ["N", 0.9972, 0.8315, 0.0138], ["N", 0.9972, 0.3323, 0.0136], ["Ga", 0.1652, 0.6661, 0.052], ["Ga", 0.3337, 0.0001, 0.0524], ["Ga", 0.1685, 0.1684, 0.0529], ["Ga", 0.3323, 0.4996, 0.0532], ["Ga", 0.5002, 0.8336, 0.0529], ["Ga", 0.5, 0.3322, 0.0529], ["Ga", 0.6666, 0.6671, 0.0527], ["Ga", 0.8309, 0.9997, 0.0529], ["Ga", 0.6667, 0.1669, 0.0518], ["Ga", 0.8333, 0.4992, 0.0522], ["Ga", 0.0, 0.8319, 0.0534], ["Ga", 0.9994, 0.3337, 0.0525], ["N", 0.0, 0.5, 0.0657], ["N", 0.1667, 0.8333, 0.0657], ["N", 0.0, 0.0, 0.0657], ["N", 0.1667, 0.3333, 0.0657], ["N", 0.3333, 0.6667, 0.0657], ["N", 0.3333, 0.1667, 0.0657], ["N", 0.5, 0.5, 0.0657], ["N", 0.6667, 0.8333, 0.0657], ["N", 0.5, 0.0, 0.0657], ["N", 0.6667, 0.3333, 0.0657], ["N", 0.8333, 0.6667, 0.0657], ["N", 0.8333, 0.1667, 0.0657], ["Ga", 0.0, 0.5, 0.1054], ["Ga", 0.1667, 0.8333, 0.1054], ["Ga", 0.0, 0.0, 0.1054], ["Ga", 0.1667, 0.3333, 0.1054], ["Ga", 0.3333, 0.6667, 0.1054], ["Ga", 0.3333, 0.1667, 0.1054], ["Ga", 0.5, 0.5, 0.1054], ["Ga", 0.6667, 0.8333, 0.1054], ["Ga", 0.5, 0.0, 0.1054], ["Ga", 0.6667, 0.3333, 0.1054], ["Ga", 0.8333, 0.6667, 0.1054], ["Ga", 0.8333, 0.1667, 0.1054], ["N", 0.1667, 0.6667, 0.1184], ["N", 0.3333, 1.0, 0.1184], ["N", 0.1667, 0.1667, 0.1184], ["N", 0.3333, 0.5, 0.1184], ["N", 0.5, 0.8333, 0.1184], ["N", 0.5, 0.3333, 0.1184], ["N", 0.6667, 0.6667, 0.1184], ["N", 0.8333, 1.0, 0.1184], ["N", 0.6667, 0.1667, 0.1184], ["N", 0.8333, 0.5, 0.1184], ["N", 0.0, 0.8333, 0.1184], ["N", 1.0, 0.3333, 0.1184], ["Ga", 0.1667, 0.6667, 0.1581], ["Ga", 0.3333, 1.0, 0.1581], ["Ga", 0.1667, 0.1667, 0.1581], ["Ga", 0.3333, 0.5, 0.1581], ["Ga", 0.5, 0.8333, 0.1581], ["Ga", 0.5, 0.3333, 0.1581], ["Ga", 0.6667, 0.6667, 0.1581], ["Ga", 0.8333, 1.0, 0.1581], ["Ga", 0.6667, 0.1667, 0.1581], ["Ga", 0.8333, 0.5, 0.1581], ["Ga", 0.0, 0.8333, 0.1581], ["Ga", 1.0, 0.3333, 0.1581], ["N", 0.0, 0.5, 0.171], ["N", 0.1667, 0.8333, 0.171], ["N", 0.0, 0.0, 0.171], ["N", 0.1667, 0.3333, 0.171], ["N", 0.3333, 0.6667, 0.171], ["N", 0.3333, 0.1667, 0.171], ["N", 0.5, 0.5, 0.171], ["N", 0.6667, 0.8333, 0.171], ["N", 0.5, 0.0, 0.171], ["N", 0.6667, 0.3333, 0.171], ["N", 0.8333, 0.6667, 0.171], ["N", 0.8333, 0.1667, 0.171], ["Ga", 0.0, 0.5, 0.2107], ["Ga", 0.1667, 0.8333, 0.2107], ["Ga", 0.0, 0.0, 0.2107], ["Ga", 0.1667, 0.3333, 0.2107], ["Ga", 0.3333, 0.6667, 0.2107], ["Ga", 0.3333, 0.1667, 0.2107], ["Ga", 0.5, 0.5, 0.2107], ["Ga", 0.6667, 0.8333, 0.2107], ["Ga", 0.5, 0.0, 0.2107], ["Ga", 0.6667, 0.3333, 0.2107], ["Ga", 0.8333, 0.6667, 0.2107], ["Ga", 0.8333, 0.1667, 0.2107], ["N", 0.1667, 0.6667, 0.2237], ["N", 0.3333, 1.0, 0.2237], ["N", 0.1667, 0.1667, 0.2237], ["N", 0.3333, 0.5, 0.2237], ["N", 0.5, 0.8333, 0.2237], ["N", 0.5, 0.3333, 0.2237], ["N", 0.6667, 0.6667, 0.2237], ["N", 0.8333, 1.0, 0.2237], ["N", 0.6667, 0.1667, 0.2237], ["N", 0.8333, 0.5, 0.2237], ["N", 0.0, 0.8333, 0.2237], ["N", 1.0, 0.3333, 0.2237], ["H", 0.3333, 1.0, 0.2444], ["H", 0.1667, 0.1667, 0.2444], ["H", 0.3333, 0.5, 0.2444], ["H", 0.5, 0.8333, 0.2444], ["H", 0.6667, 0.6667, 0.2444], ["H", 0.6667, 0.1667, 0.2444], ["H", 0.8333, 0.5, 0.2444], ["H", 0.0, 0.8333, 0.2444], ["H", 1.0, 0.3333, 0.2444], ["O", 0.7373, 0.7544, 0.6607], ["Sr", 0.3538, 0.0436, 0.6347], ["O", 0.8212, 0.5031, 0.7615], ["O", 0.8152, 0.6846, 0.8506], ["O", 0.3437, 0.1756, 0.962], ["Al", 0.0053, 0.7956, 0.9438], ["O", 0.3075, 0.6164, 0.8643], ["Al", 0.9927, 0.3258, 0.9483], ["O", 0.4024, 0.8363, 0.7464], ["O", 0.0139, 0.7018, 0.9165], ["Al", 0.8462, 0.0259, 0.6204], ["O", 0.2041, 0.8257, 0.8439], ["O", 0.9799, 0.4689, 0.9614], ["O", 0.3297, 0.3618, 0.6731], ["Al", 0.828, 0.0101, 0.7174], ["Al", 0.8194, 0.243, 0.726], ["Al", 0.4959, 0.9997, 0.7286], ["O", 0.8729, 0.1693, 0.9631], ["O", 0.6786, 0.0644, 0.7255], ["Al", 0.9162, 0.9832, 0.8195], ["O", 0.5476, 0.0937, 0.8953], ["O", 0.8316, 0.8422, 0.796], ["Sr", 0.0692, 0.9682, 0.7529], ["Sr", 0.1796, 0.2267, 0.9039], ["Sr", 0.3603, 0.0076, 0.9267], ["O", 0.4709, 0.6141, 0.5973], ["Al", 0.3328, 0.4984, 0.9519], ["Sr", 0.9747, 0.7215, 0.8124], ["Al", 0.4854, 0.3318, 0.9511], ["O", 0.4065, 0.8044, 0.9166], ["Sr", 0.8944, 0.3147, 0.6631], ["O", 0.1658, 0.3611, 0.9622], ["Sr", 0.9502, 0.8367, 0.8841], ["O", 0.422, 0.9739, 0.6956], ["Al", 0.2571, 0.9654, 0.6987], ["O", 0.8115, 0.1568, 0.6053], ["O", 0.5093, 0.8506, 0.8144], ["O", 0.6936, 0.3399, 0.6055], ["Sr", 0.4811, 0.2323, 0.8675], ["O", 0.5887, 0.5148, 0.6323], ["O", 0.6699, 0.8351, 0.7113], ["O", 0.2799, 0.12, 0.7138], ["O", 0.1126, 0.583, 0.744], ["O", 0.7007, 0.8526, 0.6115], ["Sr", 0.9755, 0.8275, 0.6359], ["O", 0.3347, 0.1137, 0.8303], ["Sr", 0.9943, 0.6145, 0.6963], ["Sr", 0.6303, 0.8567, 0.7647], ["Al", 0.722, 0.47, 0.7322], ["O", 0.7899, 0.3731, 0.7124], ["Sr", 0.2344, 0.6599, 0.6309], ["O", 0.0405, 0.9627, 0.838], ["Sr", 0.1787, 0.5972, 0.9041], ["O", 0.1611, 0.4763, 0.5951], ["Al", 0.3992, 0.2105, 0.7412], ["O", 0.9937, 0.503, 0.8013], ["O", 0.1531, 0.8645, 0.9635], ["O", 0.1806, 0.8306, 0.6093], ["O", 0.8788, 0.0328, 0.7514], ["O", 0.8704, 0.0753, 0.6537], ["O", 0.4891, 0.1208, 0.7498], ["O", 0.5386, 0.3763, 0.7305], ["Al", 0.3558, 0.4927, 0.8549], ["Al", 0.9734, 0.4863, 0.7663], ["O", 0.6253, 0.4303, 0.8274], ["O", 0.9899, 0.0197, 0.6069], ["Sr", 0.3324, 0.3986, 0.6267], ["O", 0.7799, 0.9761, 0.8405], ["O", 0.1705, 0.8201, 0.778], ["O", 0.6423, 0.351, 0.9631], ["O", 0.3505, 0.5006, 0.9173], ["Al", 0.7723, 0.7685, 0.6959], ["Sr", 0.1079, 0.1412, 0.6822], ["Sr", 0.4449, 0.8813, 0.8686], ["O", 0.4875, 0.9615, 0.9639], ["Sr", 0.2471, 0.6474, 0.8167], ["O", 0.6292, 0.1301, 0.8382], ["O", 0.2166, 0.0283, 0.8852], ["O", 0.9281, 0.9293, 0.7052], ["Sr", 0.7766, 0.2141, 0.8795], ["O", 0.999, 0.3347, 0.9131], ["O", 0.0019, 0.1459, 0.8013], ["Al", 0.8944, 0.1523, 0.7763], ["O", 0.1572, 0.8292, 0.7213], ["O", 0.4798, 0.3497, 0.9162], ["O", 0.5171, 0.0242, 0.6051], ["Sr", 0.3878, 0.0091, 0.7946], ["O", 0.9065, 0.301, 0.7583], ["O", 0.4645, 0.4704, 0.9656], ["Al", 0.6026, 0.6899, 0.6339], ["O", 0.3557, 0.6576, 0.9646], ["Al", 0.2155, 0.7652, 0.7483], ["Sr", 0.6265, 0.6877, 0.8242], ["Sr", 0.7247, 0.3236, 0.8024], ["O", 0.8394, 0.6897, 0.9633], ["O", 0.643, 0.8152, 0.9604], ["O", 0.3766, 0.5179, 0.8196], ["Sr", 0.8031, 0.4791, 0.9262], ["O", 0.67, 0.6489, 0.9179], ["O", 0.2542, 0.3176, 0.8626], ["O", 0.3357, 0.2047, 0.6072], ["Al", 0.6646, 0.1733, 0.6173], ["O", 0.1698, 0.9435, 0.6679], ["O", 0.7254, 0.0843, 0.7897], ["Sr", 0.2577, 0.2645, 0.8109], ["O", 0.8284, 0.5044, 0.6542], ["O", 0.7384, 0.4178, 0.8795], ["O", 0.7645, 0.6152, 0.7097], ["Al", 0.7392, 0.4995, 0.6249], ["O", 0.2876, 0.1738, 0.7686], ["O", 0.1291, 0.5333, 0.6702], ["O", 0.9182, 0.1923, 0.7051], ["O", 0.5313, 0.5296, 0.8696], ["O", 0.4587, 0.6922, 0.651], ["O", 0.8406, 0.6443, 0.6046], ["Al", 0.203, 0.984, 0.8495], ["Sr", 0.6108, 0.9423, 0.67], ["Al", 0.6625, 0.0102, 0.8219], ["O", 0.6367, 0.1693, 0.6517], ["Al", 0.757, 0.7701, 0.9429], ["O", 0.9277, 0.897, 0.9324], ["Sr", 0.5736, 0.3895, 0.679], ["Al", 0.6969, 0.5145, 0.8575], ["Sr", 0.3306, 0.5576, 0.6923], ["Al", 0.4827, 0.8192, 0.9478], ["Al", 0.511, 0.5175, 0.9052]]}, "definitions": "The barrier for holes is the channel's valence edge less the insulator's, and that for electrons is the insulator's conduction edge less the channel's. By our own rule, the glass's valence edge passes over one filled level for every 20 anions, which in oxides usually puts it 0.2 to 0.7 eV under the highest, and with nitrogen can put it further. Its conduction edge passes over up to as many empty levels that are spread over fewer than ten atoms.", "run_times": ["r²SCAN and HSE06 on the channel's crystal (4 atoms): 11 s on 16 vCPUs (Intel Xeon).", "melt, quench and vibrations of the glass with PET-MAD, 6 runs (108 atoms): 1,453 to 2,055 s each on 4 vCPUs (AMD EPYC).", "r²SCAN relaxation of the glass in the DFT code, 6 runs (108 atoms): 130 to 742 s each on 16 vCPUs (AMD EPYC).", "levels of the glass in the DFT code, once with HSE06 and twice with dielectric-dependent PBE0, 6 runs (108 atoms): 203 to 327 s each on 16 vCPUs (AMD EPYC).", "melt and quench of the insulator on the channel with PET-MAD, 10 runs (294 atoms): 889 to 1,935 s each on 16 vCPUs (AMD EPYC, Intel Xeon).", "r²SCAN relaxation of the stack in the DFT code, 10 runs (384 atoms): 499 to 1,219 s each on 16 vCPUs (AMD EPYC, Intel Xeon)."]}